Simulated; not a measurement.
{"material": "amorphous W₆₄B₃₆", "nominal_atomic_percent": {"B": 36.0, "W": 64.0}, "how_its_cells_were_made": "The learned potential PET-MAD-S 1.6 cooled 6 melts of about 100 atoms (starting temperature 4500 K) at 120 K/ps, with its pressure corrected to DFT's, to 45% of their starting temperature, and then to 300 K in a few ps. VASP, in r²SCAN at one k-point, without spin, then relaxed each glass's atoms and volume at 0 K. So fast a quench leaves more disorder than a real glass has, and the composition may really crystallise or unmix.", "cell": "Number 2 of 6. One cell's values scatter about the glass's.", "atoms_in_the_cell": {"B": 36, "W": 64}, "structure": {"method": "A learned potential's quench, relaxed in r²SCAN by VASP.", "cubic_cell_side_angstrom": 10.808, "positions_angstrom": {"B": [[1.1, 9.36, 10.62], [2.04, 0.45, 2.07], [2.47, 1.31, 7.92], [9.32, 2.09, 10.37], [7.24, 1.54, 9.56], [2.89, 5.16, 6.33], [0.05, 4.28, 5.75], [5.32, 7.42, 8.95], [5.05, 8.94, 1.63], [2.44, 6.6, 5.42], [8.16, 6.79, 7.89], [7.33, 6.97, 3.06], [0.03, 8.49, 3.97], [5.88, 0.54, 7.06], [10.11, 10.14, 6.69], [9.0, 1.8, 4.14], [3.83, 8.31, 9.4], [2.95, 6.56, 1.42], [9.56, 0.01, 2.12], [2.89, 2.78, 9.05], [6.11, 6.95, 4.53], [10.73, 7.37, 2.56], [6.38, 10.1, 1.57], [1.85, 3.14, 10.57], [8.12, 4.23, 2.38], [0.86, 2.83, 4.86], [6.75, 10.78, 8.66], [3.79, 3.96, 3.37], [5.8, 5.67, 0.55], [8.27, 6.63, 10.46], [0.51, 5.3, 2.49], [4.25, 2.74, 2.08], [3.94, 8.87, 3.03], [6.23, 8.56, 5.66], [10.65, 4.07, 7.73], [6.44, 3.19, 9.14]], "W": [[9.88, 3.93, 3.69], [5.56, 2.45, 3.98], [8.27, 7.77, 5.07], [3.88, 6.25, 10.31], [3.04, 8.66, 0.8], [1.84, 4.88, 9.26], [3.07, 10.21, 6.82], [4.83, 6.75, 2.47], [0.33, 1.49, 3.12], [7.45, 0.45, 3.17], [4.25, 2.04, 6.39], [7.72, 9.92, 6.63], [5.89, 4.32, 2.28], [9.77, 8.48, 10.44], [7.36, 1.53, 5.67], [1.06, 0.83, 6.06], [4.95, 1.43, 8.92], [9.82, 2.39, 6.17], [8.83, 8.71, 2.55], [6.25, 8.92, 3.46], [1.52, 7.79, 9.02], [0.55, 2.22, 8.93], [2.82, 1.95, 3.98], [9.03, 0.39, 8.62], [7.47, 5.11, 4.32], [3.11, 1.59, 0.52], [7.81, 4.03, 0.18], [0.87, 5.97, 6.99], [2.23, 10.04, 3.96], [4.77, 3.77, 10.64], [4.41, 0.24, 2.4], [8.64, 3.16, 8.49], [8.16, 10.66, 0.3], [5.09, 10.69, 5.01], [1.12, 8.59, 5.97], [9.9, 10.46, 4.5], [8.9, 5.24, 6.64], [6.11, 1.67, 0.9], [4.1, 8.06, 5.14], [2.58, 4.42, 1.53], [5.23, 9.25, 7.71], [6.54, 3.76, 6.69], [2.94, 10.4, 9.57], [0.55, 9.46, 1.97], [6.85, 7.74, 0.83], [0.68, 10.32, 8.48], [0.21, 0.65, 0.32], [8.87, 2.2, 1.79], [6.67, 5.61, 9.21], [1.88, 4.71, 4.33], [7.45, 8.51, 9.08], [1.88, 3.31, 6.83], [9.16, 6.11, 1.62], [2.09, 7.36, 3.28], [9.89, 5.77, 9.32], [3.49, 6.99, 7.48], [0.95, 6.75, 0.63], [4.7, 5.16, 5.02], [5.38, 9.94, 10.44], [10.76, 3.94, 0.63], [6.23, 6.62, 6.8], [10.49, 6.38, 4.66], [9.84, 8.12, 7.69], [4.35, 4.36, 7.96]]}}, "density": {"method": "The volume that VASP's r²SCAN gave after the learned potential's quench.", "known_error": "Against 31 measured amorphous metals it was 3% high on average, and its root-mean-square error in a change was 9%.", "g_per_cm3": 16.0}, "resistivity": {"method": "Calculated by the Kubo–Greenwood formula, in r²SCAN without spin, by our plane-wave PAW DFT code, at 500 eV on a shifted 3×3×3 mesh. The formula's delta function is broadened to a half-width of 0.1 eV at 1/e of its height. The conductivity is averaged over the axes. The structure is VASP's relaxed one, with no thermal motion, so the temperature enters only by the Fermi function. Spin–orbit coupling, localisation beyond the cell, and a real sample's impurities, voids and surfaces are left out.", "known_error": "It narrowly missed our bar on 93 measured amorphous metals with under 40% of Mn, Fe and Co. It was about 10% low on average, and the root-mean-square error of the logarithm was 26% (32% among films), against 53% for one constant. By a split made afterwards, the 71 that are based on transition metals give 21% against 28%, with 83% of clearly different pairs in the right order, where our bar is 85%. All ten that measure over 300 µΩ cm came out at 0.4 to 0.7 of that. Only one of the 93 held nitrogen, and none was a boride or phosphide of an early transition metal.", "at_300_k_microohm_cm": 160.0, "at_other_broadenings_microohm_cm": {"0.05 eV": 191.0, "0.2 eV": 153.0, "0.4 eV": 153.0}, "notes_on_the_results": {"cautions": ["Among the checked alloys that were calculated at 100 to 200 µΩ cm, one constant did as well as this method (22%), so a small difference from another such alloy may not be real."]}}, "density_of_states": {"method": "Our sums over the same levels, in r²SCAN without spin, by our plane-wave PAW DFT code, each broadened by exp(−x²/s²) with s = 0.15 eV, and counting both spins.", "known_error": "It wasn't checked against measurements. A measured Sommerfeld coefficient is larger than the bare one, by the electrons' coupling to vibrations and spins.", "at_the_fermi_level_per_ev_and_atom": 0.42}, "run_times": ["r²SCAN ground state and Kubo–Greenwood sums in our DFT code (100 atoms): 142 s on 16 vCPUs (AMD EPYC)."]}